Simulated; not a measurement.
{"formula": "Cr3Mn3Ni16Si7", "space_group": "R3m", "property": "electric field gradients and quadrupole couplings", "method": {"name": "r²SCAN", "program": "our DFT code", "known_error": "In our tests on 74 crystals, none a known magnet or with a U, 83 quadrupole couplings lay typically 10% from the measured ones, but small ones can be far off, and in four salts with nearly degenerate d orbitals Fe's Mössbauer splittings were mostly 1.6 to 3 times too large."}, "notes": ["The gradients are for atoms at rest. Vzz is the tensor's principal value of largest size. A coupling is the size of eQVzz/h, for the isotope's tabulated quadrupole moment Q (Stone, IAEA, INDC(NDS)-0833, 2021). A site's number counts its element's sites in the structure's order.", "The remaining notes are on the crystal's structure and ground state.", "r²SCAN can give a metal moments that are too large, or that the real one lacks, and can choose the wrong order."], "caution": "Some of these results are doubtful; see the notes after them.", "values": {"sites": {"Cr": {"Vzz_1e21_V_per_m2": 2.35, "asymmetry": 0.01, "isotope": "53Cr", "quadrupole_coupling_size_MHz": 8.51, "highest_NQR_line_MHz": 4.25}, "Mn": {"Vzz_1e21_V_per_m2": 2.81, "asymmetry": 0.0, "isotope": "55Mn", "quadrupole_coupling_size_MHz": 22.4, "highest_NQR_line_MHz": 6.72}, "Ni1": {"Vzz_1e21_V_per_m2": 0.14, "asymmetry": 0.87, "isotope": "61Ni", "quadrupole_coupling_size_MHz": 0.542, "highest_NQR_line_MHz": 0.303}, "Ni2": {"Vzz_1e21_V_per_m2": -1.18, "asymmetry": 0.73, "isotope": "61Ni", "quadrupole_coupling_size_MHz": 4.61, "highest_NQR_line_MHz": 2.5}, "Ni3": {"Vzz_1e21_V_per_m2": -1.84, "asymmetry": 0.57, "isotope": "61Ni", "quadrupole_coupling_size_MHz": 7.2, "highest_NQR_line_MHz": 3.79}, "Ni4": {"Vzz_1e21_V_per_m2": 0.81, "asymmetry": 0.22, "isotope": "61Ni", "quadrupole_coupling_size_MHz": 3.18, "highest_NQR_line_MHz": 1.6}, "Ni5": {"Vzz_1e21_V_per_m2": -0.54, "asymmetry": 0.9, "isotope": "61Ni", "quadrupole_coupling_size_MHz": 2.12, "highest_NQR_line_MHz": 1.2}, "Ni6": {"Vzz_1e21_V_per_m2": -1.47, "asymmetry": 0.45, "isotope": "61Ni", "quadrupole_coupling_size_MHz": 5.74, "highest_NQR_line_MHz": 2.97}, "Ni7": {"Vzz_1e21_V_per_m2": -1.71, "asymmetry": 0.24, "isotope": "61Ni", "quadrupole_coupling_size_MHz": 6.71, "highest_NQR_line_MHz": 3.38}, "Ni8": {"Vzz_1e21_V_per_m2": 0.78, "asymmetry": 0.74, "isotope": "61Ni", "quadrupole_coupling_size_MHz": 3.05, "highest_NQR_line_MHz": 1.66}, "Si1": {"Vzz_1e21_V_per_m2": -0.36, "asymmetry": 0.11}, "Si2": {"Vzz_1e21_V_per_m2": -3.75, "asymmetry": 0.34}, "Si3": {"Vzz_1e21_V_per_m2": -3.73, "asymmetry": 0.36}}}, "structure": {"cell": {"a": 7.806, "c": 19.119}, "sites": [["Cr", "9b", 0.1282, 0.8718, 0], ["Mn", "9b", 0.2023, 0.7977, 0.5374], ["Ni", "3a", 0, 0, 0.1043], ["Ni", "3a", 0, 0, 0.3172], ["Ni", "3a", 0, 0, 0.5522], ["Ni", "3a", 0, 0, 0.7698], ["Ni", "9b", 0.1087, 0.8913, 0.6571], ["Ni", "9b", 0.157, 0.843, 0.3961], ["Ni", "9b", 0.1769, 0.8231, 0.1411], ["Ni", "9b", 0.2221, 0.7779, 0.8787], ["Si", "3a", 0, 0, 0.4346], ["Si", "9b", 0.1654, 0.8346, 0.269], ["Si", "9b", 0.1674, 0.8326, 0.767]], "relaxed_in": "r²SCAN", "starting_structure": "a calculated one from the Materials Project"}, "ground_state": {"method": "r²SCAN", "program": "our DFT code", "energy_above_hull_meV_per_atom": 0, "magnetic_order": "ferrimagnetic"}, "notes_on_the_results": {"notes": ["Among the atoms of Mn, Vzz lies along 3 different directions.", "By Löwdin's projections, Mn's d orbitals hold 5.50 electrons, and dxy + dx²−y² − (dxz + dyz)/2 − dz² is +0.03, with z along the axis of Vzz. These counts move charge from anions to cations, so they compare only between sites with like neighbours, and to about 0.03 electron. A positive imbalance makes Vzz more positive, but uneven p orbitals, which aren't counted, often outweigh it.", "The gradient at Ni1, Ni2, Ni3, Ni4, Ni5, Ni6, Ni7 and Ni8 is less sure than the known error says. In our repeats of gradients over 0.3 × 10²¹ V/m² that passed our other checks, our DFT code's and VASP's sizes differed by over a quarter at 17 of 48 sites of Ni and 12 of 44 of Ir, against 4% of all others.", "At Cr, Ni1, Ni2, Ni3, Ni4, Ni5, Ni6, Ni7, Ni8, Si1, Si2 and Si3, a coarser mesh of k-points may change the gradient by up to a quarter, or by 0.04 × 10²¹ V/m² where it is small.", "The gradients are those of the magnetic state, whose order, uneven filling of the orbitals or slight distortion can give a site a gradient or an asymmetry that the structure's symmetry forbids. Where it makes a site's atoms differ, the largest is given. Vzz runs from +2.56 to +2.81 at Mn, from +2.23 to +2.35 at Cr, from −0.54 to +0.42 at Ni5, from −1.47 to +1.31 at Ni6, from −1.71 to −1.57 at Ni7, from +0.51 to +0.78 at Ni8, from −3.75 to −3.52 at Si2 and from −3.73 to −3.53 at Si3. An NQR line leaves out the hyperfine field of that order, which would split it.", "Where the asymmetry is near 1, Vzz's sign and axis say little.", "The remaining notes are on the crystal's structure and ground state.", "A non-collinear magnetic order, of which none was calculated, is likely to be lower.", "In its magnetic order, a distortion shifts atoms by up to 0.07 Å, which is averaged out in the structure that is given."]}, "run_times": {"this_property": ["Our DFT code, r²SCAN single point with electric field gradients, 2 runs (29 atoms, spin-polarised): 11 min (300 k-points) and 12 min (162 k-points) on 16 vCPUs (Intel Xeon).", "Our DFT code, r²SCAN single point (29 atoms, 400 k-points, spin-polarised): 26 min on 16 vCPUs (Intel Xeon).", "Together these used 13 vCPU-hours."]}}